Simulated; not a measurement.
{"material": "ZrSi₂ on ZnSe(001)", "family": "semiconductors under one contact", "design": {"semiconductor": "ZnSe", "face": "(001)", "contact": "ZrSi2"}, "name": "ZrSi₂ on ZnSe(001)", "semiconductor": "ZnSe", "semiconductor_face": "(001)", "contact": "ZrSi2", "contact_structure": "C49", "contact_space_group": "Cmcm", "spin": "none, so any magnetic order is left out", "terminating_element": null, "segregated_element": null, "method": "Periodic cells of alternating semiconductor and contact, each with two interfaces and its own orientation of the contact, which takes the strain. The learned potential PET-MAD chose each cell's endings and arrangement. Our DFT code then relaxed all but the semiconductor's middle in r²SCAN (PAW, 480 eV). A barrier joins r²SCAN's Fermi level to the bulk's HSE06 band edges through the electrostatic potential in that middle, with spin–orbit coupling in the valence edge. It and the interface energy are means of the cell's two interfaces. The interface energy is against the bulk semiconductor and the strained contact, whose strain energy is the learned potential's, at the chemical potentials given, which are in the middle of any range that is left free, and against the pure element for any added atoms. That with no reservoir has each cell at the potentials that favour it least, of those that the two crystals allow. A relaxation has settled once its forces are under 0.12 eV/Å and the next step promises under 0.03 eV, or once they are under 0.35 eV/Å and two steps have gained under 0.03 eV.", "check_against_measurements": {"summary": "The calculated electron barriers were compared with 84 published values, for cleanly laid metals and a few silicides on 16 semiconductors, and their difference between two semiconductors under one contact was 0.42 eV off (root mean square), or 0.38 eV without two partly finished cases. Diamond, SiC, GaN and ZnO were then set aside, as their barriers had been 0.6 to 1.2 eV off in separate checks of changing the contact, and on the other eleven it was 0.30 eV off, against 0.58 eV for predicting none, with barriers that were 0.16 eV too low on average, and nearly 0.4 eV on ZnS, ZnTe and CdTe. The difference between two contacts on one III–V crystal was worse than predicting none, and so was that between two nitrides or other such compounds on Si or Ge. On Ge, counting a later comparison, six of the seven contacts that were calculated under 0.35 eV measure 0.49 to 0.60. The ordered alloys, InAs, GaSb, AlSb, AlP, BP, BAs, BeTe, CdSe, the polar faces of CdS, compound contacts on any of these but Si and Ge, hole barriers, interface energies and the effect of changing the face are unchecked.", "properties": {"electron barrier": {"bar": "missed, with an error in a change of 0.42 eV, against a bar of 0.40 and 1.50 for predicting no change, once two partly finished cases are counted", "least_change_taken_as_resolved": "0.45 eV"}}, "failed": {"a barrier's change between two contacts on one III–V crystal": "an error in a change of 0.22 eV, against a bar of 0.40 and 0.17 for predicting no change", "a barrier's change between two nitrides or other such compounds on Si or Ge": "an error in a change of 0.36 eV, against a bar of 0.40 and 0.26 for predicting no change"}}, "notes": ["every interface is clean and at 0 K; the search lets the outer 3 to 4 Å of each crystal mix, which for a reactive metal can take up most or all of the contact, as that may be only 11 Å thick", "the search is short and can miss the lowest arrangement, and the barriers have no image lowering or band bending", "the k-mesh is shifted to leave out the zone's centre, so states at a band's very edge aren't sampled; a negative barrier means that the Fermi level lies in the band, and its size is rough", "VASP supplied the band edges' small steps from the k-mesh to the true extrema, and the spin–orbit shift"], "caution": "Some of these results are doubtful; see the notes after them.", "electron_barrier_eV": 1.1, "hole_barrier_eV": 1.19, "hse06_band_gap_eV": 2.29, "interface_energy_J_per_m2": -0.46, "interface_energy_with_no_reservoir_J_per_m2": 0.9, "values_are": "means over the cells", "cells_without_a_result": 0, "barrier_standard_error_eV": 0.58, "barrier_standard_error_is": "from the difference between a cell's two interfaces", "chemical_potentials_against_the_elements_eV": {"Zn": -0.85, "Se": -0.85, "Zr": -0.99, "Si": -0.5}, "cells": [{"contact_face": "(010)", "contact_strains_percent": [-2.3, -2.8], "area_angstrom2": 64.2, "formula": "Se37Si30Zn30Zr20", "electron_barrier_eV": 1.1, "hole_barrier_eV": 1.19, "interface_energy_J_per_m2": -0.46, "rough_electron_barriers_at_the_semiconductors_upper_and_lower_faces_from_the_field_in_its_middle_eV": [0.52, 1.68], "k_mesh": [4, 4, 1], "largest_force_eV_per_angstrom": 0.043, "relaxation_settled": true, "thickest_mixed_layer_angstrom": 0.2, "contact_atoms": 50, "contact_atoms_over_3.6_angstrom_from_the_semiconductors": 36, "structure_from_the_learned_potential": {"lattice_angstrom": [[8.015, 0.0, 0.0], [0.0, 8.015, 0.0], [2.99, 0.053, 37.967]], "species": ["Si", "Si", "Si", "Si", "Si", "Si", "Si", "Si", "Si", "Si", "Zn", "Zr", "Zr", "Zr", "Zr", "Zr", "Se", "Se", "Se", "Se", "Zn", "Zn", "Se", "Se", "Se", "Se", "Zn", "Zn", "Zn", "Zn", "Se", "Se", "Se", "Se", "Zn", "Zn", "Zn", "Zn", "Se", "Se", "Se", "Se", "Zn", "Zn", "Zn", "Zn", "Se", "Se", "Se", "Se", "Zn", "Zn", "Zn", "Zn", "Se", "Se", "Se", "Se", "Zn", "Zn", "Zn", "Zn", "Se", "Se", "Se", "Se", "Zn", "Zn", "Zn", "Zn", "Se", "Se", "Se", "Se", "Zn", "Zn", "Zn", "Se", "Se", "Se", "Se", "Se", "Zr", "Zr", "Zr", "Zr", "Zr", "Si", "Si", "Si", "Si", "Si", "Si", "Si", "Si", "Si", "Si", "Zr", "Zr", "Zr", "Zr", "Zr", "Si", "Si", "Si", "Si", "Si", "Si", "Si", "Si", "Si", "Si", "Zr", "Zr", "Zr", "Zr", "Zr"], "cartesian_positions_angstrom": [[1.964, 4.476, -15.122], [3.563, 1.254, -15.115], [5.972, 0.469, -15.12], [4.352, 3.655, -15.111], [5.15, 6.103, -15.105], [1.179, 2.069, -15.107], [2.747, 6.886, -15.104], [6.797, 2.854, -15.104], [7.599, 5.303, -15.091], [0.362, 7.7, -15.093], [5.989, 4.479, -13.15], [3.454, 5.304, -12.98], [5.13, 1.944, -12.976], [0.505, 3.624, -12.958], [6.791, 7.024, -12.944], [1.971, 0.487, -12.929], [2.873, 2.879, -11.778], [4.357, 7.588, -11.767], [1.079, 6.063, -11.724], [7.547, 1.383, -11.713], [6.147, 1.947, -8.9], [1.821, 6.043, -9.177], [6.012, 4.185, -8.589], [2.01, 0.232, -8.561], [6.046, 7.741, -8.5], [1.972, 3.852, -8.502], [3.999, 4.017, -7.118], [3.994, -0.02, -7.112], [7.998, 4.033, -7.087], [0.044, 8.014, -7.082], [4.001, 6.005, -5.659], [4.016, 2.0, -5.675], [0.006, 6.018, -5.639], [-0.01, 2.013, -5.656], [6.011, 2.004, -4.25], [6.011, 6.011, -4.25], [2.004, 2.004, -4.25], [2.004, 6.011, -4.25], [6.011, 4.007, -2.834], [6.011, 8.014, -2.834], [2.004, 4.007, -2.834], [2.004, 8.014, -2.834], [0.0, 8.014, -1.417], [0.0, 4.007, -1.417], [4.007, 8.014, -1.417], [4.007, 4.007, -1.417], [0.0, 2.004, 0.0], [0.0, 6.011, 0.0], [4.007, 2.004, 0.0], [4.007, 6.011, 0.0], [2.004, 6.011, 1.417], [2.004, 2.004, 1.417], [6.011, 6.011, 1.417], [6.011, 2.004, 1.417], [2.004, 8.014, 2.834], [2.004, 4.007, 2.834], [6.011, 8.014, 2.834], [6.011, 4.007, 2.834], [4.007, 4.007, 4.25], [4.007, 8.014, 4.25], [0.0, 4.007, 4.25], [0.0, 0.0, 4.25], [4.014, 6.011, 5.686], [4.01, 2.005, 5.674], [-0.027, 6.006, 5.708], [-0.015, 2.005, 5.69], [5.996, 1.94, 7.093], [2.002, 1.82, 7.048], [5.992, 6.212, 7.126], [1.992, 6.077, 7.062], [5.736, 4.076, 8.481], [1.854, 3.914, 8.471], [2.352, -0.064, 8.546], [6.023, 0.095, 8.677], [0.222, 0.122, 9.456], [3.765, 3.861, 9.973], [7.79, 3.927, 9.632], [0.886, 0.527, 11.914], [2.595, 5.326, 11.896], [4.147, 2.175, 11.852], [7.396, 3.725, 11.999], [5.757, 6.907, 11.973], [3.364, -0.288, 13.105], [6.531, 1.296, 13.13], [8.151, 6.15, 13.141], [4.947, 4.55, 13.153], [1.781, 2.933, 13.139], [2.553, 1.321, 15.248], [5.76, 2.925, 15.26], [8.162, 2.122, 15.252], [4.948, 0.521, 15.259], [1.753, 6.935, 15.251], [6.563, 5.328, 15.272], [3.356, 3.728, 15.272], [0.955, 4.53, 15.259], [7.357, -0.278, 15.267], [4.15, 6.137, 15.269], [2.55, 5.332, 17.437], [5.756, 6.932, 17.44], [4.154, 2.122, 17.435], [0.949, 0.521, 17.432], [7.363, 3.726, 17.435], [3.35, -0.279, 18.286], [6.559, 1.323, 18.285], [4.955, 4.528, 18.285], [1.751, 2.926, 18.287], [8.16, 6.132, 18.29], [1.746, 6.938, 19.83], [4.953, 0.524, 19.826], [3.352, 3.733, 19.83], [8.163, 2.128, 19.829], [6.556, 5.331, 19.83], [2.554, 1.326, 20.678], [5.758, 2.924, 20.674], [4.15, 6.139, 20.682], [0.949, 4.534, 20.704], [7.354, -0.278, 20.675]]}, "structure_relaxed_in_r2scan": {"lattice_angstrom": [[8.015, 0.0, 0.0], [0.0, 8.015, 0.0], [2.988, 0.057, 37.998]], "species": ["Si", "Si", "Si", "Si", "Si", "Si", "Si", "Si", "Si", "Si", "Zn", "Zr", "Zr", "Zr", "Zr", "Zr", "Se", "Se", "Se", "Se", "Zn", "Zn", "Se", "Se", "Se", "Se", "Zn", "Zn", "Zn", "Zn", "Se", "Se", "Se", "Se", "Zn", "Zn", "Zn", "Zn", "Se", "Se", "Se", "Se", "Zn", "Zn", "Zn", "Zn", "Se", "Se", "Se", "Se", "Zn", "Zn", "Zn", "Zn", "Se", "Se", "Se", "Se", "Zn", "Zn", "Zn", "Zn", "Se", "Se", "Se", "Se", "Zn", "Zn", "Zn", "Zn", "Se", "Se", "Se", "Se", "Zn", "Zn", "Zn", "Se", "Se", "Se", "Se", "Se", "Zr", "Zr", "Zr", "Zr", "Zr", "Si", "Si", "Si", "Si", "Si", "Si", "Si", "Si", "Si", "Si", "Zr", "Zr", "Zr", "Zr", "Zr", "Si", "Si", "Si", "Si", "Si", "Si", "Si", "Si", "Si", "Si", "Zr", "Zr", "Zr", "Zr", "Zr"], "cartesian_positions_angstrom": [[1.964, 4.474, -15.125], [3.565, 1.239, -15.114], [5.974, 0.463, -15.117], [4.355, 3.655, -15.111], [5.156, 6.093, -15.112], [1.19, 2.068, -15.108], [2.737, 6.88, -15.108], [6.792, 2.855, -15.112], [7.598, 5.298, -15.097], [0.361, 7.703, -15.095], [5.985, 4.474, -13.14], [3.465, 5.309, -12.989], [5.128, 1.959, -12.985], [0.482, 3.622, -12.974], [6.794, 6.998, -12.961], [1.972, 0.478, -12.944], [2.877, 2.869, -11.791], [4.36, 7.583, -11.779], [1.077, 6.058, -11.723], [7.55, 1.378, -11.726], [6.148, 1.951, -8.883], [1.817, 6.05, -9.171], [6.007, 4.197, -8.598], [2.011, 0.242, -8.548], [6.044, 7.739, -8.495], [1.97, 3.85, -8.512], [3.993, 4.02, -7.118], [3.996, -0.019, -7.102], [8.0, 4.039, -7.087], [0.042, 8.018, -7.075], [4.001, 6.004, -5.653], [4.017, 2.004, -5.67], [0.006, 6.021, -5.637], [-0.009, 2.019, -5.653], [6.011, 2.004, -4.25], [6.011, 6.011, -4.25], [2.004, 2.004, -4.25], [2.004, 6.011, -4.25], [6.011, 4.007, -2.834], [6.011, 8.014, -2.834], [2.004, 4.007, -2.834], [2.004, 8.014, -2.834], [0.0, 8.014, -1.417], [0.0, 4.007, -1.417], [4.007, 8.014, -1.417], [4.007, 4.007, -1.417], [0.0, 2.004, 0.0], [0.0, 6.011, 0.0], [4.007, 2.004, 0.0], [4.007, 6.011, 0.0], [2.004, 6.011, 1.417], [2.004, 2.004, 1.417], [6.011, 6.011, 1.417], [6.011, 2.004, 1.417], [2.004, 8.014, 2.834], [2.004, 4.007, 2.834], [6.011, 8.014, 2.834], [6.011, 4.007, 2.834], [4.007, 4.007, 4.25], [4.007, 8.014, 4.25], [0.0, 4.007, 4.25], [0.0, 0.0, 4.25], [4.016, 6.013, 5.676], [4.011, 2.004, 5.664], [-0.026, 6.008, 5.702], [-0.012, 2.005, 5.682], [5.997, 1.938, 7.094], [2.005, 1.819, 7.049], [5.994, 6.215, 7.13], [1.996, 6.076, 7.063], [5.74, 4.075, 8.478], [1.877, 3.911, 8.482], [2.353, -0.064, 8.54], [6.018, 0.098, 8.674], [0.219, 0.115, 9.455], [3.787, 3.888, 10.008], [7.802, 3.932, 9.618], [0.888, 0.52, 11.903], [2.589, 5.329, 11.897], [4.146, 2.169, 11.856], [7.395, 3.726, 11.98], [5.751, 6.909, 11.966], [3.364, -0.293, 13.117], [6.536, 1.3, 13.132], [8.147, 6.147, 13.142], [4.948, 4.549, 13.145], [1.774, 2.934, 13.145], [2.552, 1.319, 15.242], [5.762, 2.923, 15.25], [8.164, 2.124, 15.25], [4.949, 0.526, 15.251], [1.753, 6.937, 15.248], [6.561, 5.329, 15.264], [3.352, 3.731, 15.262], [0.951, 4.534, 15.255], [7.351, -0.278, 15.26], [4.146, 6.137, 15.261], [2.552, 5.335, 17.442], [5.752, 6.94, 17.443], [4.155, 2.12, 17.44], [0.945, 0.524, 17.442], [7.36, 3.726, 17.441], [3.35, -0.278, 18.301], [6.557, 1.326, 18.3], [4.954, 4.53, 18.303], [1.754, 2.929, 18.299], [8.157, 6.132, 18.3], [1.746, 6.934, 19.833], [4.953, 0.525, 19.833], [3.351, 3.73, 19.836], [8.16, 2.128, 19.835], [6.558, 5.33, 19.836], [2.553, 1.319, 20.69], [5.75, 2.923, 20.686], [4.158, 6.139, 20.69], [0.949, 4.532, 20.725], [7.353, -0.271, 20.687]]}}], "notes_on_the_results": {"notes": ["in cell 1 the two interfaces together are rich in the semiconductor's anions, as the search could choose among a face's endings and add atoms; a real contact with fewer to draw on could have another barrier", "a negative interface energy may mean that the two crystals gain by reacting, or may come from where a free chemical potential was put in its range. The barrier is that of the arrangements found, and another search could give a different one", "the search could add or remove atoms at the chemical potentials given, as if from a reservoir, and the interface energy includes what that gained; had the two crystals been their only source, with pure elements left over, the same cells would give 0.90 J/m², or less if those elements reacted in turn", "the calculated gap is 0.2 to 0.4 eV narrower than the measured one"]}, "run_times": ["structure search with the learned potential PET-MAD (117 atoms): 793 s on 16 vCPUs (AMD EPYC).", "r²SCAN relaxation in our DFT code (117 atoms): 137 s on 16 vCPUs (AMD EPYC).", "r²SCAN single point in our DFT code (117 atoms): 446 s on 16 vCPUs (AMD EPYC)."]}